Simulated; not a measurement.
{"formula": "Sr3LaP3", "space_group": "P2_13", "property": "Seebeck coefficient against doping and temperature", "of": {"carriers": "holes"}, "method": {"name": "Boltzmann equation at a constant relaxation time, on HSE06's bands with spin–orbit coupling, as our own script fitted them to its levels and r²SCAN's", "program": "The DFT code and BoltzTraP2 26.3.1", "known_error": "In our only tests with gaps over 1 eV in r²SCAN, on three oxides and TiCoSb, whose gaps reach 2.2 eV, it fell short of all 14 measured coefficients, typically by a third. Our checks add no k-points between the lines that a note describes, so a value can occasionally be off by several times what they show, above all where many bands cross near an edge, as in a supercell."}, "notes": ["Each mass is that of one parabolic band with as many holes and the same conductivity or Seebeck coefficient.", "While one sign of carrier conducts, the coefficient depends on how the relaxation time changes with energy, and not on its length. The second set of values has scattering in proportion to the density of states, which in doped crystals missed measurements by more, nearly always falling short, and sometimes had the wrong sign.", "Doping only moves the Fermi level in the static crystal's bands, which is crude at 10²¹ per cm³. Phonon drag and polarons are left out, and whether the crystal can be so doped or so heated isn't calculated.", "The remaining notes are on the crystal's structure and ground state.", "The gap in r²SCAN+rVV10 is typically 20 to 30% too narrow, by our tests."], "structure": {"cell": {"a": 9.18}, "sites": [["Sr", "4a", 0.0658, 0.0658, 0.0658], ["Sr", "4a", 0.5692, 0.5692, 0.5692], ["Sr", "4a", 0.8138, 0.8138, 0.8138], ["La", "4a", 0.3126, 0.3126, 0.3126], ["P", "12b", 0.0079, 0.2505, 0.3783]], "relaxed_in": "r²SCAN+rVV10", "starting_structure": "a guess, made by putting other elements into another crystal's structure, and relaxing or resizing it with learned potentials"}, "values": {"net_doping_per_cm3": [1e+18, 1e+19, 1e+20, 1e+21], "seebeck_coefficient_microvolt_per_K": {"300 K": [444, 253, 108, 26], "600 K": [558, 362, 183, 49], "900 K": [621, 424, 234, 73]}, "seebeck_coefficient_with_scattering_by_density_of_states_microvolt_per_K": {"300 K": [379, 188, 51, -14], "600 K": [478, 282, 109, -15], "900 K": [541, 344, 157, 2]}, "conductivity_over_relaxation_time_1e18_per_ohm_m_s": {"300 K": [0.059, 0.57, 5.0, 31], "600 K": [0.049, 0.49, 4.5, 27], "900 K": [0.039, 0.39, 3.6, 22]}, "undoped_seebeck_coefficient_microvolt_per_K": {"900 K": 547}, "undoped_seebeck_coefficient_with_scattering_by_density_of_states_microvolt_per_K": {"900 K": 937}, "undoped_conductivity_over_relaxation_time_1e18_per_ohm_m_s": {"900 K": 0.00014}, "undoped_carriers_of_each_sign_per_cm3": {"900 K": 2600000000000000.0}, "fermi_level_below_the_valence_band_top_eV": {"300 K": [-0.07, 0.0, 0.1, 0.32], "600 K": [-0.2, -0.08, 0.06, 0.3], "900 K": [-0.37, -0.19, 0.0, 0.26]}, "conductivity_mass_in_electron_masses": {"300 K": [0.48, 0.49, 0.56, 0.9], "600 K": [0.57, 0.58, 0.63, 1.0], "900 K": [0.72, 0.73, 0.78, 1.3]}, "seebeck_mass_in_electron_masses": {"300 K": [0.68, 0.7, 0.85, 0.88], "600 K": [0.82, 0.83, 0.89, 0.82], "900 K": [0.9, 0.9, 0.92, 0.84]}, "highest_power_factor_over_relaxation_time_1e10_W_per_m_K2_s": {"300 K": 5.9, "600 K": 16, "900 K": 22}, "doping_at_that_power_factor_per_cm3": {"300 K": 1e+20, "600 K": 2e+20, "900 K": 2e+20}, "seebeck_coefficient_at_that_power_factor_microvolt_per_K": {"300 K": 96, "600 K": 143, "900 K": 168}, "with_a_coefficient_of_at_least_100_microvolt_per_K": {"highest_power_factor_over_relaxation_time_1e10_W_per_m_K2_s": {"300 K": 5.9}, "doping_at_that_power_factor_per_cm3": {"300 K": 1e+20}, "seebeck_coefficient_at_that_power_factor_microvolt_per_K": {"300 K": 101}}, "gap_of_these_bands_eV": 1.8}, "ground_state": {"method": "r²SCAN+rVV10", "program": "dft", "energy_above_hull_meV_per_atom": 7, "magnetic_order": "none"}, "notes_on_the_results": {"notes": ["The bands are r²SCAN's, corrected by a fit to HSE06's own levels at 33 k-points. Near the edges the fit misses a point that is left out of it by about 3 meV, on average.", "The bands have a gap of 1.80 eV, against a gap of 1.50 eV in r²SCAN with spin–orbit coupling. HSE06 places f bands only roughly, so these results would be unreliable if the narrow f bands of La lay near a band edge, which this calculation doesn't tell.", "Within 0.3 eV of their top, the valence bands have maxima at Γ (one valley, shared by 2 bands) and at Γ (one valley, 0.09 eV lower).", "The sums count the calculated bands' states within 1.2 eV of the band edges, with BoltzTraP2's limit on the Fermi function's argument (fd._FD_XMAX) set to 60. For the second set, our script finds the mean squared velocity at each energy in bins of 0.005 meV, on up to eight randomly shifted k-meshes.", "BoltzTraP2 interpolated the bands from 130 k-points that symmetry leaves distinct, and misses further points near the edges by about 1 meV. The crystal's lattice planes lie up to 9.2 Å apart, so each k-point near a band edge was put on a line of 12 across the zone, at right angles to those planes. As a check, the sums were repeated with lines of half as many, with other random shifts. That changes the given tables of Seebeck coefficients and conductivities by 1% or less, with a coefficient's size taken as at least 86 μV/K and at most 500.", "The undoped values hang on the gap, and the coefficient above all on the assumption that electrons and holes have the same relaxation time. At 900 K they hold only for a perfect crystal, since a real one's defects can outnumber so few carriers. At 300 and 600 K so few carriers cross the gap that they aren't given.", "The highest power factor is sought among the dopings of 10¹⁷ to 10²¹ per cm³ that give the coefficient the carriers' own sign, and leave the Fermi level within 0.5 eV of the gap. At 300 K its coefficient is under 100 μV/K in size, so the carriers' own conduction of heat would leave a poor thermoelectric.", "The remaining notes are on the crystal's structure and ground state.", "The crystal lies 7 meV per atom above another structure of this formula, one from our own calculations in space group R3c."]}, "run_times": {"this_property": ["r²SCAN single point, 2 runs (28 atoms): 17 s (3×3×3 k-mesh) and 32 s (54 k-points) on 4 vCPUs (AMD EPYC).", "r²SCAN single point with band energies (28 atoms, 3×3×3 k-mesh, bands at 31 k-points): 30 s on 16 vCPUs (AMD EPYC).", "r²SCAN single point with band energies (28 atoms, 3×3×3 k-mesh, bands at 3 k-points): 28 s on 4 vCPUs (AMD EPYC).", "r²SCAN+SOC single point with band energies, 5 runs (28 atoms, 3×3×3 k-mesh): from 27 s (bands at 4 k-points) to 2.3 min (bands at 37 k-points) on 16 vCPUs (Intel Xeon), summing to 5.6 min.", "Gaussian-process model of a hybrid's correction to the bands, 3 runs: 1 to 3 s each on 4 vCPUs (Intel Xeon), summing to 7 s.", "HSE06+SOC single point with band energies, 5 runs (28 atoms, 2×2×2 k-mesh, light settings): from 4.8 min to 8.8 min (both of those: bands at 6 k-points) on 32 vCPUs (Intel Xeon), summing to 36 min.", "r²SCAN+SOC single point with band energies, 2 runs (28 atoms, 3×3×3 k-mesh, bands at 50 k-points): 2.9 min each on 16 vCPUs (Intel Xeon).", "BoltzTraP2, band interpolation and Boltzmann transport, 2 runs (28 atoms, 60 bands): 16 s (130 irreducible k-points) and 24 s (76 irreducible k-points) on 4 vCPUs (AMD EPYC).", "BoltzTraP2, band interpolation and search for valleys (28 atoms, 60 bands, 36 irreducible k-points): 3 s on 4 vCPUs (AMD EPYC).", "Together these used 22 vCPU-hours."]}}